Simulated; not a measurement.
{"formula": "NaPuMoO4(SeO4)", "space_group": "I-4", "property": "magnetic ground state among collinear orders", "method": {"name": "r²SCAN+U (U = 1 eV on Pu and 2.7 eV on Mo)", "program": "dft", "known_error": "Our tests don't give its error for the magnetic order of a compound of Np or Pu, and it can choose the wrong order, or give one to a crystal that really has none."}, "notes": ["The moments are spins alone, and a site's is that within a sphere whose radius is about 0.4 of its atom's shortest bond.", "The values with spin–orbit coupling rest on a further run, with no atom moved and the spins started along c. All the others leave it out. A small change in an actinide's spin doesn't show that the coupling matters little.", "The moments on plutonium are the spins alone, without the orbital moment, which opposes the spin and is usually as large or larger. The real moments on plutonium, and their order, may be quite different, or they may vanish. With five 5f electrons plutonium's real moment is about 1 μB at most, and with six it is zero, so a larger spin here doesn't mean a larger real moment.", "With spin–orbit coupling a gap in r²SCAN+U is usually too narrow, so it needn't be nearer the real one than the gap without."], "caution": "Some of these results are doubtful; see the notes after them.", "structure": {"cell": {"a": 5.23, "c": 11.554}, "sites": [["Na", "2a", 0, 0, 0], ["Pu", "2c", 0, 0.5, 0.25], ["Mo", "2b", 0, 0, 0.5], ["Se", "2d", 0, 0.5, 0.75], ["O", "8g", 0.1305, 0.2513, 0.4151], ["O", "8g", 0.1418, 0.7223, 0.8288]], "relaxed_in": "r²SCAN+U (U = 1 eV on Pu and 2.7 eV on Mo)", "starting_structure": "a calculated one from the Open Quantum Materials Database"}, "values": {"magnetic_order": "ferromagnetic", "kind_of_order_is_decided_in_this_method": false, "net_moment_μB_per_formula_unit": 5.0, "magnetisation_T": 0.37, "site_moments_μB": {"Pu": 4.46}, "with_spin_orbit": {"sizes_of_spin_moments_μB": {"Pu": 4.28}, "net_spin_moment_μB_per_formula_unit": 4.84}, "without_it_on_the_same_k_points": {"sizes_of_spin_moments_μB": {"Pu": 4.46}, "net_spin_moment_μB_per_formula_unit": 5.0}, "list_of_orders": [{"order": "parallel spins", "energy_meV_per_magnetic_atom": 0}, {"order": "spins opposed in none of the Pu–Pu pairs at 5.23 Å and all at 6.86 Å", "energy_meV_per_magnetic_atom": 0.2}, {"order": "spins opposed in all of the Pu–Pu pairs at 5.23 Å and half at 6.86 Å", "energy_meV_per_magnetic_atom": 0.5}, {"order": "spins opposed in half of the Pu–Pu pairs at 5.23 Å and half at 6.86 Å", "energy_meV_per_magnetic_atom": 0.6}]}, "ground_state": {"method": "r²SCAN+U", "program": "dft", "energy_above_hull_meV_per_atom": 31}, "notes_on_the_results": {"notes": ["By their coarse meshes of k-points, the list's energies can be several meV off.", "The lowest orders that were compared lie within 1 meV per magnetic atom of each other, so in this method the crystal would order only below about 10 K, if at all, unless other pairs of spins couple more strongly.", "The magnetic order is undecided, since the lowest states are too close to rank with confidence. One of them has opposed spins and no net moment, and the values are for another.", "This is the lowest state found from six collinear starts. The list's distances and energies, per Pu, are from rougher runs with fewer k-points, on the structure relaxed from parallel spins. With the full k-points, and relaxed only where that promised a gain, the best other state lies 0.3 meV per Pu higher. The gap depends on the order: in r²SCAN+U and on the same k-points, another state, with opposed spins and no net moment, has a gap that is 0.10 eV wider. In the rougher runs, an opposed order at +0.6 meV per Pu has a gap in r²SCAN+U that is 0.20 eV wider than parallel spins'.", "An order of the f orbitals shifts atoms by up to 0.01 Å, which is averaged out in the structure that is given.", "The electrons with a U may settle in several states, and this is the lowest that a search found in this cell. The orbitals with a U have less symmetry than the starting structure, and the atoms were free to follow. A run that starts from free atoms' orbitals, with high parallel spins, ends instead in a metal. That lies 34 meV per atom above the lowest state that a search of the orbitals finds, with both on a starting guess that a learned potential had relaxed and DFT hadn't."]}}